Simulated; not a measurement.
{"formula": "BaLaAuTeSe2", "space_group": "Cmcm", "property": "point defect", "of": {"defect": "Y on Ba's site"}, "method": {"name": "DD-RSH-CAM supercell at one k-point, with the atoms held where r²SCAN+rVV10 left them after a search in PBEsol, and corrected for its size", "program": "VASP 6.6.1, with our DFT code for the band gap and the permittivities, and pydefect 0.10.1 for the correction", "known_error": "Seventeen donors' levels were 0.19 eV from measured ones on average, but the six deeper than 0.1 eV were 0.4 off and the worst 1.7."}, "notes": ["Charges from +1 to −1 were calculated, in a supercell of 48 atoms whose images lie 9.8 Å apart. There, at one mean-value k-point, away from Γ, VASP relaxed twelve defect structures with PBEsol, and then, with r²SCAN+rVV10, the best at each charge that the defect held. A relaxation stops, often at its first step in the second functional, once it is predicted to gain under 4 meV more in the first or 8 meV in the second, and that gain is counted. One that runs out of steps may have up to 50 meV left. The size correction (after Kumagai and Oba) uses a static permittivity of 12.3 to 19.6 by axis.", "This Y has its usual valence at a charge of +1, so at −1 the last electrons may be trapped on the host's atoms beside it. Only the nearest neighbours are listed, so longer bonds may be left out.", "The remaining notes are on the crystal's structure and ground state.", "The gap in r²SCAN+rVV10 is typically 20 to 30% too narrow, by our tests."], "structure": {"cell": {"a": 4.371, "b": 14.642, "c": 11.563}, "sites": [["Ba", "4c", 0, 0.2272, 0.25], ["La", "4a", 0, 0, 0], ["Au", "4c", 0, 0.5272, 0.25], ["Te", "4c", 0, 0.9084, 0.25], ["Se", "8f", 0, 0.3656, 0.5664]], "relaxed_in": "r²SCAN+rVV10", "starting_structure": "a calculated one from the Open Quantum Materials Database"}, "values": {"host_band_gap_eV": 1.92, "stable_charges": [1, -1], "further_charges_may_be_stable": true, "transition_levels": [{"charges": "+1/-1", "above_valence_band_eV": 1.61, "below_conduction_band_eV": 0.32}]}, "ground_state": {"method": "r²SCAN+rVV10", "program": "our DFT code", "energy_above_hull_meV_per_atom": 62, "magnetic_order": "none"}, "notes_on_the_results": {"notes": ["VASP then ran DD-RSH-CAM on three of the defect's structures and on the perfect cell, with the atoms held. Those are the states that were stable in r²SCAN or might become so, and the hybrid hasn't tested any other charge. The valence-band top is the perfect cell's highest level, moved by r²SCAN's step from its k-point to the true top, and the gap of 1.9 eV is DD-RSH-CAM's by our DFT code. These values leave out spin–orbit coupling, which narrows the ground state's gap by 0.08 eV. DD-RSH-CAM's share of exact exchange falls from 100% at short range to 14% at long range, which is the inverse of the crystal's electronic permittivity, and is half way between at 0.4 Å. Where a band edge is made of d levels whose shell isn't full, DD-RSH-CAM's gap can be far too wide: by 1 to 3 eV in the monoxides from MnO to NiO (Liu et al., 2020, J. Phys.: Condens. Matter 32, 015502). In our tests it is 0.7 eV too wide in TiO₂, whose shell is empty, and in LiCoO₂, whose cobalt has no moment, it is 6.5 eV where HSE06 gives 4.2.", "As the Fermi level rises through the gap, the defect's charge goes from +1 to −1. (+1/−1) lies 1.61 eV above the valence-band top and 0.32 eV below the conduction-band bottom. It takes more than one electron at once, but there the charge 0 lies 0.07 eV higher, so near that a negative U isn't shown.", "Counting from the valence-band top, the study from r²SCAN+rVV10's energies, in HSE06's gap of 1.8 eV, has (+1/−1) at 1.19 eV. That puts (+1/−1) 0.58 eV below HSE06's conduction-band bottom.", "At a charge of +1, it has 4 Se at 2.92 to 2.97 Å, 2 Au at 3.27 to 3.50 Å and 2 Te at 3.52 to 3.60 Å, where Ba had 4 Se at 3.34 Å, 2 Te at 3.44 Å and 2 Au at 3.65 Å, and lies 0.5 Å off the site. At a charge of −1, it has 4 Se at 2.87 to 3.07 Å, 1 Te at 3.02 Å and 2 Au at 3.18 to 3.50 Å, where Ba had 4 Se at 3.34 Å, 2 Te at 3.44 Å and 2 Au at 3.65 Å (of which 1 Te is now 4.06 Å away), and lies 0.7 Å off the site, and one Te atom has moved 1.1 Å towards the defect's site.", "Much of the conduction-band bottom lies on La, whose 4f levels r²SCAN+rVV10 misplaces, so the defect's levels are less sure than usual. At a charge of −1 the extra electrons spread widely from each of the search's usual starting structures that settled in PBEsol, whose conduction band lies too low. So four distorted starting structures were relaxed again at a k-point where that band lies 0.35 eV higher. The lowest structure that kept those electrons localised was relaxed in r²SCAN+rVV10 at the usual k-point, and kept them there too."]}, "run_times": {"this_property": ["Our DFT code, r²SCAN DFPT permittivity and Born charges with their ground state (12 atoms, 80 k-points, further k-points of its own for the field's response): 63 s on 16 vCPUs (AMD EPYC).", "Our DFT code, RPA@r²SCAN dielectric matrix at one q-point with its ground state (12 atoms, 3 k-points, 1,544 empty bands, 150 eV screening cutoff): 46 s on 16 vCPUs (AMD EPYC).", "Our DFT code, DD-RSH-CAM single point (12 atoms, 48 k-points): 5.6 min on 16 vCPUs (Intel Xeon).", "Our DFT code, DD-RSH-CAM's screened stand-in single point with band energies (12 atoms, 48 k-points, bands at 1 k-point): 9.8 min on 16 vCPUs (Intel Xeon).", "Our DFT code, r²SCAN single point, 2 runs (12 atoms): 12 s (24 k-points) and 22 s (120 k-points) on 4 vCPUs (AMD EPYC).", "Our DFT code, r²SCAN single point with band energies (12 atoms, 24 k-points, bands at 57 k-points): 11 s on 16 vCPUs (AMD EPYC).", "Our DFT code, r²SCAN single point with band energies (12 atoms, 24 k-points, bands at 12 k-points): 21 s on 4 vCPUs (AMD EPYC).", "Our DFT code, HSE06 single point with band energies (12 atoms, 48 k-points, bands at 1 k-point): 3.9 min on 16 vCPUs (AMD EPYC).", "Our DFT code, r²SCAN single point with band energies (12 atoms, 81 k-points, bands at 4 k-points): 19 s on 4 vCPUs (AMD EPYC).", "Our DFT code, r²SCAN DFPT Γ-point phonons, permittivity and Born charges with their ground state (12 atoms, 80 k-points, further k-points of its own for the field's response): 1.8 min on 16 vCPUs (AMD EPYC).", "pydefect, finite-size charge corrections, 14 runs: 2 to 4 s each on 4 vCPUs, summing to 34 s.", "Its runs, timed or not, include those on the perfect crystal, and the semilocal search for the defect's structures."]}}